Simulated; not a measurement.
{"formula": "LaBiF6", "space_group": "Amm2", "property": "large polarons", "method": {"name": "r²SCAN, by Fröhlich's model and Feynman's solution of it, from the band masses, the Born charges and the vibrations at Γ", "program": "dft", "known_error": "In our tests on six simple semiconductors and halides, the electrons' coupling lay within 20% of the value that follows from measurements in five (listed by Devreese, arXiv:cond-mat/0004497) and was half of it in CuCl (whose measured phonon we took from memory), and holes, edges of d or f bands and compounds of Pb, Bi or Po weren't tested."}, "notes": ["The values leave out spin–orbit coupling.", "The remaining notes are on the crystal's structure and ground state.", "Without spin–orbit coupling, the gap in r²SCAN of a compound of Pb, Bi or Po can be far wider than the real one, as it is in PbTe and Bi₂Te₃.", "With spin–orbit coupling a gap in r²SCAN is usually too narrow, so it needn't be nearer the real one than the gap without."], "caution": "Some of these results are doubtful; see the notes after them.", "values": {"electron_frohlich_coupling": null, "electron_polaron_binding_meV": null, "electron_polaron_mass_m_e": null, "hole_frohlich_coupling": null, "hole_polaron_binding_meV": null, "hole_polaron_mass_m_e": null, "mean_longitudinal_polar_phonon_meV": null}, "structure": {"cell": {"a": 7.31, "b": 3.891, "c": 7.818}, "sites": [["La", "2a", 0, 0, 0], ["Bi", "2b", 0.5, 0, 0.4684], ["F", "2a", 0, 0, 0.6919], ["F", "2b", 0.5, 0, 0.752], ["F", "4c", 0.1796, 0, 0.3885], ["F", "4c", 0.3282, 0, 0.0594]], "relaxed_in": "r²SCAN", "starting_structure": "a calculated one, made by putting other elements into a structure from the Materials Project or the Crystallography Open Database and relaxing it with the learned potential PET-OMat"}, "ground_state": {"method": "r²SCAN", "program": "dft", "energy_above_hull_meV_per_atom": 22, "magnetic_order": "none"}, "notes_on_the_results": {"notes": ["A vibration at Γ is imaginary, at 27i cm⁻¹, so the crystal would distort. That vibration's kinetic energy is 53% Bi, 29% F and 17% La. The model can't be solved with that vibration. ε∞, which doesn't depend on the vibrations, is 3.04."]}, "run_times": {"this_property": ["r²SCAN DFPT Γ-point phonons, permittivity and Born charges with their ground state (8 atoms, 108 k-points, further k-points of its own for the field's response): 18 s on 16 vCPUs (AMD EPYC).", "r²SCAN single point with band energies, 5 runs (8 atoms, 108 k-points): from 6 s (bands at 1 k-point) to 17 s (bands at 204 k-points) on 4 vCPUs (AMD EPYC), summing to 50 s.", "Together these used 8.1 vCPU-minutes."]}}